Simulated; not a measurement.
{"formula": "Y2Mg3Zn3", "space_group": "R3m", "property": "orbital make-up of the electronic states", "method": {"name": "r²SCAN, with Löwdin's projections of the states", "program": "our DFT code", "known_error": "In our tests on 61 crystals, our DFT code and VASP agreed within 0.05 eV on a centre and 1 point on a share nine times in ten, but another choice of orbitals often changes a share by 10 to 60% of itself, and typically moves a centre by 0.1 eV, or by 0.3 for an early metal's d and 0.7 for a metal's p."}, "notes": ["Our DFT code projects the states on free atoms' orbitals, made orthogonal by Löwdin's method, and our own script averages over energy, so counts and shares are approximate.", "A shell's centre is the mean energy of the middle 80% of its filled states, over all its element's atoms, and its marks are the means around their 10% and 90% points. Its count includes its share of the bonds, so a formally empty shell has one too.", "In our tests against measurement (in arXiv:1505.05245 and arXiv:2007.11150), r²SCAN put the d states of Zn and Cd 1.6 to 3.2 eV too high.", "Energies are from the Fermi level, and states are counted down to −17 eV. A shell may have gaps between its marks, so its centre is a mean and needn't be a level. Weight in a distant band can pull a mark far out, and the centre too.", "Densities of states are of both spins, and are converged to about 5%, except beside narrow peaks and in dips. Those at the Fermi level are averaged over about 0.1 eV, so beside a steep edge they take in its tail.", "The d shell of Y is wide enough to take in part of the neighbours' states, so its weight in the filled states and at the Fermi level can be too high."], "caution": "Some of these results are doubtful; see the notes after them.", "values": {"filled_shells": {"Y 4d": {"electrons_per_atom": 3.2, "centre_eV": -1.86, "lower_mark_eV": -4.5, "upper_mark_eV": -0.5}, "Zn 3d": {"electrons_per_atom": 10.0, "centre_eV": -7.42, "lower_mark_eV": -7.6, "upper_mark_eV": -7.3}}, "states_at_the_fermi_level_per_eV_per_atom": 0.35, "mean_states_per_eV_per_atom_in_ranges_from_the_fermi_level": {"−1.5 to 0 eV": 0.51, "−0.3 to 0 eV": 0.31, "0 to 0.3 eV": 0.4, "0 to 1.5 eV": 0.39}, "shares_at_the_fermi_level_percent": {"Y 4d": 52, "Zn 3d": 1, "the rest": 47}, "states_at_the_fermi_level_per_eV_per_atom_of_its_element": {"Y 4d": 0.72, "Zn 3d": 0.008}}, "structure": {"cell": {"a": 4.886, "c": 23.968}, "sites": [["Y", "3a", 0, 0, 0], ["Y", "3a", 0, 0, 0.4855], ["Mg", "3a", 0, 0, 0.239], ["Mg", "3a", 0, 0, 0.6156], ["Mg", "3a", 0, 0, 0.7447], ["Zn", "3a", 0, 0, 0.1198], ["Zn", "3a", 0, 0, 0.3616], ["Zn", "3a", 0, 0, 0.8723]], "relaxed_in": "r²SCAN", "starting_structure": "a calculated one from the Materials Project"}, "ground_state": {"method": "r²SCAN", "program": "our DFT code", "energy_above_hull_meV_per_atom": 16, "magnetic_order": "none"}, "notes_on_the_results": {"notes": ["Within 1.5 eV of the Fermi level the density of states, per eV and atom and averaged over about 0.1 eV, is highest (0.91) at −1.10 eV. It stays above half of that from −1.43 to −0.68 eV. Within 1.5 eV of the Fermi level it is lowest (0.19) at +0.65 eV.", "The rest of the states lies in shells that aren't named, such as most elements' outer s, or in no orbital, as between the atoms. At the Fermi level it is so large that the named shells are a poor description. Most metals' empty p shells aren't projected on, so their neighbours' counts and shares take in part of that weight."]}, "run_times": {"this_property": ["Our DFT code, r²SCAN single point with density of states (8 atoms, 9×9×9 k-mesh, 16×16×16 k-mesh for the density of states): 32 s on 16 vCPUs (AMD EPYC)."]}}